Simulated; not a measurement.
{"formula": "K2H2P2O6·2H2O", "space_group": "P2_1/c", "property": "relaxed structure and formation energy", "method": {"name": "r²SCAN", "program": "dft", "known_error": "On oxides and halides in our tests, it missed measured formation enthalpies by 0.07 eV per atom and volumes by 1% on average. Its competing phases and elements may have used any of our builds. Put on one zero, their energies agreed within 0.13 meV per atom in nine of ten, but about one magnetic run in fifty ended in another state."}, "notes": ["The hull is built from a list of measured and predicted phases of these elements, in the same method. Most of those were relaxed by a learned potential and then loosely by DFT, which in a few left the potential's cell as it was.", "The formation energy leaves out zero-point energy, which matters with so much hydrogen.", "A label such as K1 counts that element's sites, in the structure's order.", "The formation energy is relative to bcc K, H₂ molecules, black P (measured enthalpies usually start from red P or else from white P, which lies higher) and O₂ molecules.", "Our list of phases has no other structure of this formula, so none was compared.", "The gap in r²SCAN is typically 20 to 30% too narrow, by our tests."], "values": {"formation_energy_eV_per_atom": -1.688, "energy_above_hull_meV_per_atom": 57, "cohesive_energy_eV_per_atom": 4.2, "band_gap_eV": 5.89, "gap_is_direct": false, "least_direct_gap_eV": 5.9, "density_g_per_cm3": 2.16, "volume_Å3_per_atom": 11.7, "magnetic_order": "none", "dimensions_of_bonding": 3, "is_polar": false, "nearest_neighbours_Å": {"H–O": 0.97, "P–O": 1.5, "K–O": 2.78}, "neighbours": {"K1 and K2": "8 O at 2.78 to 3.06 Å [more O from 3.56 Å]", "H1 and H2": "1 O at 0.98 to 1.02 Å, facing 1 O at 1.55 to 1.72 Å (O–H···O 167 to 175°)", "H3, H4 and H5": "1 O at 0.97 to 0.98 Å, facing 1 O at 1.85 to 1.91 Å (O–H···O 163 to 175°)", "H6": "1 O at 1.03 Å, facing 1 O at 1.49 Å (O–H···O 177°)", "P1 and P2": "3 O at 1.50 to 1.60 Å and 1 P at 2.18 to 2.19 Å", "O1 and O3": "1 P at 1.50 to 1.52 Å and 2 K at 2.83 to 2.90 Å", "O2": "1 H at 1.02 Å, 1 P at 1.60 Å and 2 K at 2.88 and 2.94 Å", "O4 and O5": "2 H at 0.97 to 0.98 Å (101 to 104° apart) and 3 K at 2.78 to 3.06 Å", "O6": "1 P at 1.52 Å and 1 K at 2.95 Å", "O7": "1 H at 1.49 Å (bonded to another atom), 1 P at 1.51 Å and 2 K at 2.83 and 2.95 Å", "O8": "1 H at 1.03 Å, 1 P at 1.58 Å and 1 K at 2.78 Å"}, "shortest_distances_of_other_pairs_Å": {"K–K": 3.7}, "lowest_mixture_of_other_formulas": [{"formula": "KH2PO4", "space_group": "Fdd2", "share_of_atoms": 0.889, "formation_energy_eV_per_atom": -1.964, "structure_is_from": "the Materials Project"}, {"formula": "H2", "share_of_atoms": 0.111}], "energy_above_that_mixture_meV_per_atom": 57}, "measured": ["Measured at 100 K: a = 14.279 Å, b = 8.955 Å, c = 6.665 Å and β = 98.33° (Szafranowska et al., Acta Crystallographica C, 2012; COD 2018711). The relaxed volume is 0.1% smaller. In the measured cell, the relaxed fractional coordinates put every atom but H within 0.05 Å of its measured place, and every H within 0.20 Å. A measured place of H is often rough, above all where it was found with X-rays, which hardly see H and put it too near the atom that it is bonded to.", "Measured: volume 11.71 Å³/atom (100 K, diffraction)."], "structure": {"cell": {"a": 14.302, "b": 8.923, "c": 6.667, "beta": 98.26}, "sites": [["K", "4e", 0.1307, 0.1594, 0.1173], ["K", "4e", 0.3186, 0.6182, 0.9132], ["H", "4e", 0.0812, 0.6794, 0.7862], ["H", "4e", 0.2026, 0.5627, 0.3921], ["H", "4e", 0.3084, 0.5438, 0.4456], ["H", "4e", 0.3188, 0.1686, 0.5665], ["H", "4e", 0.3172, 0.2165, 0.8939], ["H", "4e", 0.4913, 0.1592, 0.3142], ["P", "4e", 0.0602, 0.5665, 0.0673], ["P", "4e", 0.4896, 0.0518, 0.8498], ["O", "4e", 0.0207, 0.7098, 0.1439], ["O", "4e", 0.1156, 0.6009, 0.8806], ["O", "4e", 0.1228, 0.0288, 0.717], ["O", "4e", 0.2554, 0.5931, 0.4951], ["O", "4e", 0.278, 0.2093, 0.4493], ["O", "4e", 0.3841, 0.0608, 0.778], ["O", "4e", 0.456, 0.6977, 0.6403], ["O", "4e", 0.4587, 0.0578, 0.2841]], "relaxed_in": "r²SCAN", "before_relaxation": {"source": "a measured one from the Crystallography Open Database", "space_group": "P2_1/c", "cell": {"a": 14.279, "b": 8.955, "c": 6.665, "beta": 98.33}, "sites": [["K", "4e", 0.1294, 0.1592, 0.1172], ["K", "4e", 0.3194, 0.6178, 0.9163], ["H", "4e", 0.0871, 0.6601, 0.7957], ["H", "4e", 0.2097, 0.5681, 0.4127], ["H", "4e", 0.301, 0.5544, 0.458], ["H", "4e", 0.3102, 0.1743, 0.5508], ["H", "4e", 0.3105, 0.2274, 0.899], ["H", "4e", 0.4847, 0.1423, 0.305], ["P", "4e", 0.0606, 0.5657, 0.0666], ["P", "4e", 0.4895, 0.05, 0.8492], ["O", "4e", 0.0215, 0.7089, 0.1436], ["O", "4e", 0.1154, 0.5993, 0.8795], ["O", "4e", 0.1227, 0.0296, 0.7167], ["O", "4e", 0.2548, 0.596, 0.4999], ["O", "4e", 0.2764, 0.2104, 0.4488], ["O", "4e", 0.3838, 0.0574, 0.7766], ["O", "4e", 0.4569, 0.6965, 0.6414], ["O", "4e", 0.4579, 0.0594, 0.2821]]}}, "notes_on_the_results": {"notes": ["DFT reaches this structure both by itself and after a learned potential has taken the relaxation's first steps. No distortion of lower symmetry was looked for, except any that an order of spins or orbitals brings, so the crystal may be unstable against one.", "The relaxed crystal is itself among the listed phases, one from the Materials Project, and the Materials Project or the COD lists a sample in its space group.", "No moments survive from a start with parallel spins.", "The band gap is indirect, from a point near k = (0.22, 0.33, −0.44) to Γ. The least direct gap lies at Γ. Here k is in the reciprocal axes of the conventional cell."]}, "run_times": {"relaxation_and_ground_state": ["The learned potential PET-MAD, first guess at the structure, which DFT may not use (72 atoms): 21 s on 4 vCPUs (AMD EPYC).", "r²SCAN single point, 3 runs (72 atoms): from 18 s to 23 s (both of those: 12 k-points, spin-polarised) on 16 vCPUs, summing to 59 s.", "r²SCAN relaxation, 2 runs (72 atoms, 12 k-points): 20 s (8 steps) and 24 s (10 steps) on 16 vCPUs (AMD EPYC).", "r²SCAN single point with band energies, 2 runs (72 atoms, 12 k-points): 33 s (bands at 56 k-points) and 35 s (bands at 43 k-points) on 16 vCPUs (AMD EPYC).", "Together these used 47 vCPU-minutes."]}}